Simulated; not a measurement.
{"formula": "MnAu3Zn5", "space_group": "P6_3/mcm", "property": "Mössbauer parameters", "of": {"nucleus": "197Au"}, "method": {"name": "r²SCAN", "program": "dft", "known_error": "Those of linear gold(I) were 11 to 38% too small, and those of square-planar gold(III) up to 1.9 mm/s off, most of all where the measured one is near zero. These runs use the DFT code's usual PAW data, as the ground state did."}, "notes": ["The hyperfine field rests on the calculated magnetic order, leaves out its orbital and dipolar parts, which can be as large, and isn't given as a value. It has hardly been tested at this nucleus, and may be several times off.", "Spin–orbit coupling is left out, which can move the gradients at and beside Au. In our tests it moved some heavy elements' by next to nothing, and Bi's in Bi₂Se₃ by over half.", "The gradients are those of the magnetic state, whose order, uneven filling of the orbitals or slight distortion can give a site a gradient or an asymmetry that the structure's symmetry forbids.", "Where the asymmetry is near 1, the signs and Vzz's axis say little.", "A range runs over a site's atoms, which the magnetic state makes differ.", "The line was fitted to shifts from −1.47 to +2.45 mm/s, so one outside that range may be further off.", "The remaining notes are on the crystal's structure and ground state.", "r²SCAN can give a metal moments that are too large, or that the real one lacks, and can choose the wrong order."], "structure": {"cell": {"a": 7.675, "c": 5.467}, "sites": [["Mn", "2b", 0, 0, 0], ["Au", "6g", 0.3422, 0, 0.25], ["Zn", "4d", "1/3", "2/3", 0], ["Zn", "6g", 0.6756, 0, 0.25]], "relaxed_in": "r²SCAN", "starting_structure": "a calculated one from the Alexandria database"}, "values": {"sites": {"Au": {"isomer_shift_mm_per_s": null, "quadrupole_splitting_mm_per_s": -1.54, "Vzz_1e21_V_per_m2": {"from": -13.3, "to": -12.8}, "asymmetry": {"from": 0.81, "to": 0.9}, "Vzz_axis": "at right angles to c (towards a neighbouring Zn)", "contact_hyperfine_field_T": null}}}, "ground_state": {"method": "r²SCAN", "program": "dft", "energy_above_hull_meV_per_atom": 23, "magnetic_order": "antiferromagnetic"}, "notes_on_the_results": {"notes": ["The parameters are for atoms at rest. Velocities are for the γ ray of 77.3 keV. The splitting has the sign of eQVzz, for the ground level's tabulated quadrupole moment Q of +547 mb (Stone, IAEA, INDC(NDS)-0833, 2021).", "At Au the isomer shift comes out as +3.68 mm/s.", "At Au the calculation gives a contact hyperfine field of size 26.1 to 33.9 T.", "By Löwdin's projections in the DFT code, Au's d orbitals hold 9.76 electrons, and dxy + dx²−y² − (dxz + dyz)/2 − dz² is +0.02, with z along the axis of Vzz. These counts move charge from anions to cations, so they compare only between sites with like neighbours, and to about 0.03 electron. A positive imbalance makes Vzz more positive, but uneven p orbitals, which aren't counted, often outweigh it.", "The isomer shift is against a source in Pt, from the density at the nucleus by a straight line that is fitted to the measured shifts of 12 sites. It misses those by nearly a fifth of their range, so the shift isn't given as a value."]}, "run_times": {"this_property": ["r²SCAN single point with electric field gradients (36 atoms, 180 k-points, spin-polarised): 3.0 min on 16 vCPUs (Intel Xeon).", "r²SCAN single point with electric field gradients on a coarser k-mesh as a check (36 atoms, 108 k-points, spin-polarised): 1.9 min on 16 vCPUs (Intel Xeon).", "r²SCAN single point (36 atoms, 168 k-points, spin-polarised): 80 s on 16 vCPUs (AMD EPYC).", "Together these used 1.7 vCPU-hours."]}}